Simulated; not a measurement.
{"series": "Ions by the loss of PH3 from BHₙ(PH3), in the gas", "what_changes": "the number of H ligands, n", "about": "These values are gathered from the members' own records, and the series may have further members that aren't given here. A pair of members is compared in the methods that have both. The methods disagree on it if two put it in opposite orders, each by more than any stated margin, and it's otherwise too close to tell if one is within that margin. Signs are counted likewise. A percentage is null where the mean size is within the margin. Agreement between methods doesn't show that they're right.", "quantities": [{"quantity": "the threshold at 0 K of dissociative ionisation, in eV", "methods_and_checks": ["A threshold is the least energy that an electron has to bring for the parts at rest, with no barrier or resonance calculated, and a negative one means that the step gives out energy. Single points in PySCF, in a triple-zeta basis with diffuse functions (quadruple zeta for CCSD(T)), on ωB97X-D3(BJ) structures, with a shared spin–orbit shift and, unless the value is vertical, zero-point energy. A member may never have been made. Each ion has the lowest form that any start reached. Other isomers weren't searched for, and may lie lower. The check that follows covers only the members that are marked as within it. On 16 measured thresholds of dissociative ionisation (of halomethanes, three hydrides and three carbonyls), ωB97M-V is off by a mean of 0.25 eV (2.1%), which passes the limit of 3% that was set beforehand, as do its trends."], "members": [{"member": "e⁻ + B(PH3) → B⁺ + PH3 + 2 e⁻", "note": "The methods disagree on the spin of B(PH3): the quartet is lower in r²SCAN-D4, by up to 0.05 eV. The relaxed B(PH3) is taken as the doublet in every method.", "ωB97M-V": 8.63, "PBE0-D3(BJ)": 9.34, "r²SCAN-D4": 9.51, "B2GP-PLYP-D3(BJ)": 8.86, "CCSD(T)": 8.61}, {"member": "e⁻ + BH(PH3) → BH⁺ + PH3 + 2 e⁻", "ωB97M-V": 10.47, "PBE0-D3(BJ)": 10.91, "r²SCAN-D4": 10.97, "B2GP-PLYP-D3(BJ)": 10.43, "CCSD(T)": 10.45}, {"member": "e⁻ + BH2(PH3) → BH2⁺ + PH3 + 2 e⁻", "ωB97M-V": 9.65, "PBE0-D3(BJ)": 10.14, "r²SCAN-D4": 10.25, "B2GP-PLYP-D3(BJ)": 9.68, "CCSD(T)": 9.68}, {"member": "e⁻ + BH3(PH3) → BH3⁺ + PH3 + 2 e⁻", "ωB97M-V": 12.77, "PBE0-D3(BJ)": 12.9, "r²SCAN-D4": 12.83, "B2GP-PLYP-D3(BJ)": 12.76, "CCSD(T)": 12.88}], "agreement": {"margin": 0.05, "all methods": {"on_each_member's_sign": {"agree": 4, "disagree": 0}, "on_each_pair's_order": {"agree": 6, "disagree": 0}}, "PBE0-D3(BJ) against ωB97M-V": {"on_each_member's_sign": {"agree": 4, "disagree": 0}, "on_each_pair's_order": {"agree": 6, "disagree": 0}, "mean_difference": 0.442, "mean_absolute_difference_as_percent_of_the_mean_size": 4.3, "mean_absolute_difference_in_changes_between_members_as_percent_of_their_mean_size": 13.5}, "r²SCAN-D4 against ωB97M-V": {"on_each_member's_sign": {"agree": 4, "disagree": 0}, "on_each_pair's_order": {"agree": 6, "disagree": 0}, "mean_difference": 0.51, "mean_absolute_difference_as_percent_of_the_mean_size": 4.9, "mean_absolute_difference_in_changes_between_members_as_percent_of_their_mean_size": 19.3}, "B2GP-PLYP-D3(BJ) against ωB97M-V": {"on_each_member's_sign": {"agree": 4, "disagree": 0}, "on_each_pair's_order": {"agree": 6, "disagree": 0}, "mean_difference": 0.0525, "mean_absolute_difference_as_percent_of_the_mean_size": 0.7, "mean_absolute_difference_in_changes_between_members_as_percent_of_their_mean_size": 6.4}, "CCSD(T) against ωB97M-V": {"on_each_member's_sign": {"agree": 4, "disagree": 0}, "on_each_pair's_order": {"agree": 6, "disagree": 0}, "mean_difference": 0.025, "mean_absolute_difference_as_percent_of_the_mean_size": 0.4, "mean_absolute_difference_in_changes_between_members_as_percent_of_their_mean_size": 3.3}}}, {"quantity": "the threshold at 0 K of dissociative attachment, with the electron on what remains, in eV", "methods_and_checks": ["A threshold is the least energy that an electron has to bring for the parts at rest, with no barrier or resonance calculated, and a negative one means that the step gives out energy. Single points in PySCF, in a triple-zeta basis with diffuse functions (quadruple zeta for CCSD(T)), on ωB97X-D3(BJ) structures, with a shared spin–orbit shift and, unless the value is vertical, zero-point energy. A member may never have been made. Each ion has the lowest form that any start reached. Other isomers weren't searched for, and may lie lower. Thresholds of attachment aren't checked against measurements."], "members": [{"member": "e⁻ + B(PH3) → B⁻ + PH3", "note": "The methods disagree on the spin of B(PH3): the quartet is lower in r²SCAN-D4, by up to 0.05 eV. The relaxed B(PH3) is taken as the doublet in every method.", "ωB97M-V": 0.06, "PBE0-D3(BJ)": 0.23, "r²SCAN-D4": 0.18, "B2GP-PLYP-D3(BJ)": 0.18, "CCSD(T)": 0.12}, {"member": "e⁻ + BH(PH3) → BH⁻ + PH3", "ωB97M-V": 0.59, "PBE0-D3(BJ)": 1.0, "r²SCAN-D4": 1.08, "B2GP-PLYP-D3(BJ)": 0.77, "CCSD(T)": 0.57}, {"member": "e⁻ + BH2(PH3) → BH2⁻ + PH3", "note": "The singlet of BH2⁻ lies too close to its triplet to be sure of its spin.", "ωB97M-V": 1.22, "PBE0-D3(BJ)": 1.31, "r²SCAN-D4": 1.22, "B2GP-PLYP-D3(BJ)": 1.33, "CCSD(T)": 1.2}], "agreement": {"margin": 0.05, "all methods": {"on_each_member's_sign": {"agree": 3, "disagree": 0}, "on_each_pair's_order": {"agree": 3, "disagree": 0}}, "PBE0-D3(BJ) against ωB97M-V": {"on_each_member's_sign": {"agree": 3, "disagree": 0}, "on_each_pair's_order": {"agree": 3, "disagree": 0}, "mean_difference": 0.223, "mean_absolute_difference_as_percent_of_the_mean_size": 35.8, "mean_absolute_difference_in_changes_between_members_as_percent_of_their_mean_size": 27.6}, "r²SCAN-D4 against ωB97M-V": {"on_each_member's_sign": {"agree": 3, "disagree": 0}, "on_each_pair's_order": {"agree": 3, "disagree": 0}, "mean_difference": 0.203, "mean_absolute_difference_as_percent_of_the_mean_size": 32.6, "mean_absolute_difference_in_changes_between_members_as_percent_of_their_mean_size": 42.2}, "B2GP-PLYP-D3(BJ) against ωB97M-V": {"on_each_member's_sign": {"agree": 3, "disagree": 0}, "on_each_pair's_order": {"agree": 3, "disagree": 0}, "mean_difference": 0.137, "mean_absolute_difference_as_percent_of_the_mean_size": 21.9, "mean_absolute_difference_in_changes_between_members_as_percent_of_their_mean_size": 6.0}, "CCSD(T) against ωB97M-V": {"on_each_member's_sign": {"agree": 3, "disagree": 0}, "on_each_pair's_order": {"agree": 3, "disagree": 0}, "mean_difference": 0.00667, "mean_absolute_difference_as_percent_of_the_mean_size": 5.3, "mean_absolute_difference_in_changes_between_members_as_percent_of_their_mean_size": 6.9}}}]}